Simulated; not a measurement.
{"formula": "TiCrAg", "space_group": "P4/nmm", "property": "relaxed structure and formation energy", "method": {"name": "r²SCAN", "program": "dft", "known_error": "On magnetic metals in our tests, it missed measured formation enthalpies by 0.08 eV per atom and volumes by 2% on average. Its competing phases and elements may have used any of our builds. Put on one zero, their energies agreed within 0.13 meV per atom in nine of ten, but about one magnetic run in fifty ended in another state."}, "notes": ["A learned potential took the relaxation's first steps, and DFT finished it. No distortion of lower symmetry was looked for, except any that an order of spins or orbitals brings, so the crystal may be unstable against one.", "The hull is built from a list of measured and predicted phases of these elements, in the same method. Most of those were relaxed by a learned potential and then loosely by DFT, which in a few left the potential's cell as it was.", "In our tests the cohesive energies of 22 transition metals missed by 0.4 eV per atom on average, and a compound carries its elements' errors in proportion.", "The states at the Fermi level are averaged over about 0.1 eV.", "The formation energy is relative to ω-Ti (lower in r²SCAN than its usual form), antiferromagnetic bcc Cr and fcc Ag.", "Our list of phases has no other structure of this formula, so none was compared.", "r²SCAN puts the magnetic metals Cr, Fe and Co too low in energy beside many of their compounds, so one that has been made can seem unstable, most of all where that element is among its competing phases. In our tests, the formation energies of CoSb, Co₂P, Zr₂Co, HfCo₂, FeGe, FeSi and Cr₃Si lay about 0.1 to 0.2 eV per atom above measured ones, but those of Pt's alloys with Cr or Fe (CrPt₃, FePt, FePt₃ and Fe₃Pt) lay about as far below.", "r²SCAN can give a metal moments that are too large, or that the real one lacks, and can choose the wrong order."], "values": {"formation_energy_eV_per_atom": 0.01, "energy_above_hull_meV_per_atom": 46, "cohesive_energy_eV_per_atom": 3.67, "band_gap_eV": 0.0, "states_at_fermi_level_per_eV_per_atom": 0.29, "unenhanced_sommerfeld_coefficient_mJ_per_K2_per_mol_of_atoms": 0.68, "density_g_per_cm3": 7.32, "volume_Å3_per_atom": 15.72, "magnetic_order": "antiferromagnetic", "kind_of_order_is_decided_in_this_method": true, "net_moment_μB_per_formula_unit": 0.0, "dimensions_of_bonding": 3, "is_polar": false, "nearest_neighbours_Å": {"Cr–Cr": 2.5, "Ti–Cr": 2.69, "Ag–Ag": 2.91}, "neighbours": {"Ti": "5 Cr (4 at 2.69 and 1 at 3.13 Å), 4 Ti at 2.92 Å and 4 Ag at 2.93 Å", "Cr": "8 Cr (4 at 2.50 and 4 at 2.92 Å) and 5 Ti (4 at 2.69 and 1 at 3.13 Å)", "Ag": "8 Ag (4 at 2.91 and 4 at 2.92 Å) and 4 Ti at 2.93 Å [cuboctahedron]"}, "shortest_distances_of_other_pairs_Å": {"Cr–Ag": 3.79}, "lowest_mixture_of_other_formulas": [{"formula": "TiAg", "space_group": "P4/nmm", "share_of_atoms": 0.667, "formation_energy_eV_per_atom": -0.054, "structure_is_from": "the Materials Project"}, {"formula": "Cr", "share_of_atoms": 0.333}], "energy_above_that_mixture_meV_per_atom": 46}, "structure": {"origin_choice": 2, "cell": {"a": 2.924, "c": 11.03}, "sites": [["Ti", "2c", 0.25, 0.25, 0.2195], ["Cr", "2c", 0.25, 0.25, 0.9361], ["Ag", "2c", 0.25, 0.25, 0.5929]], "relaxed_in": "r²SCAN", "before_relaxation": {"source": "a calculated one from the Alexandria database", "space_group": "P4/nmm", "origin_choice": 2, "cell": {"a": 2.879, "c": 11.131}, "sites": [["Ti", "2c", 0.25, 0.25, 0.2097], ["Cr", "2c", 0.25, 0.25, 0.9416], ["Ag", "2c", 0.25, 0.25, 0.5972]]}}, "notes_on_the_results": {"notes": ["Its electrons could fill whole bands, but these overlap the next by at least 1.09 eV."]}, "run_times": {"relaxation_and_ground_state": ["The learned potential PET-OMat, first guess at the structure, which DFT may not use (6 atoms): 7 s on 4 vCPUs (AMD EPYC).", "r²SCAN single point, 20 runs: from 7 s (6 atoms, 484 k-points, light settings) to 35 s (12 atoms, 242 k-points, spin-polarised, light settings) on 4 vCPUs (AMD EPYC), summing to 5.9 min.", "r²SCAN single point, 8 runs (spin-polarised, light settings): from 12 s (12 atoms, 256 k-points) to 33 s (24 atoms, 128 k-points) on 16 vCPUs (AMD EPYC), summing to 2.6 min.", "r²SCAN relaxation, 2 runs (6 atoms, 392 k-points): 14 s (6 steps) and 15 s (7 steps) on 4 vCPUs (AMD EPYC).", "r²SCAN relaxation, 2 runs (6 atoms, spin-polarised): 17 s (400 k-points, 7 steps) and 22 s (864 k-points, 4 steps) on 16 vCPUs.", "r²SCAN single point with band energies (6 atoms, 864 k-points, bands at 207 k-points, spin-polarised): 18 s on 16 vCPUs (AMD EPYC).", "Together these used 82 vCPU-minutes."]}}